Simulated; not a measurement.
{"formula": "NbS3", "space_group": "P2_1/c", "property": "point defect", "of": {"defect": "P on S's site", "site": ["S", "4e", 0.1328, 0.0729, 0.9184]}, "method": {"name": "DD-RSH-CAM supercell at one k-point, with the atoms held where r²SCAN+rVV10 left them after a search in PBEsol, and corrected for its size", "program": "VASP 6.6.1, with our DFT code for the band gap and the permittivities, our DFT code for the search for higher spins, and pydefect 0.10.1 for the correction", "known_error": "Four deep acceptors' levels were 0.4 to 1.2 eV deeper than measured."}, "notes": ["VASP then ran DD-RSH-CAM on three of the defect's structures and on the perfect cell, with the atoms held. Those are the states that were stable in r²SCAN or might become so, and the hybrid hasn't tested any other charge. The valence-band top is the perfect cell's highest level, moved by r²SCAN's step from its k-point to the true top, and the gap of 1.1 eV is DD-RSH-CAM's by our DFT code. DD-RSH-CAM's share of exact exchange falls from 100% at short range to 11% at long range, which is the inverse of the crystal's electronic permittivity, and is half way between at 0.4 Å. Where a band edge is made of d levels whose shell isn't full, DD-RSH-CAM's gap can be far too wide: by 1 to 3 eV in the monoxides from MnO to NiO (Liu et al., 2020, J. Phys.: Condens. Matter 32, 015502). In our tests it is 0.7 eV too wide in TiO₂, whose shell is empty, and in LiCoO₂, whose cobalt has no moment, it is 6.5 eV where HSE06 gives 4.2.", "Only the nearest neighbours are listed, so longer bonds may be left out."], "caution": "Some of these results are doubtful; see the notes after them.", "values": {"host_band_gap_eV": 1.12, "stable_charges": [1, 0, -1], "transition_levels": [{"charges": "+1/0", "above_valence_band_eV": null, "below_conduction_band_eV": null}, {"charges": "0/-1", "above_valence_band_eV": 0.94, "below_conduction_band_eV": 0.18}]}, "structure": {"cell": {"a": 6.755, "b": 4.995, "c": 18.222, "beta": 90.07}, "sites": [["Nb", "4e", 0.0973, 0.1346, 0.1723], ["Nb", "4e", 0.3508, 0.6351, 0.3231], ["S", "4e", 0.1144, 0.6348, 0.2184], ["S", "4e", 0.1328, 0.0729, 0.9184], ["S", "4e", 0.1324, 0.6701, 0.9219], ["S", "4e", 0.3661, 0.135, 0.272], ["S", "4e", 0.3763, 0.1646, 0.5928], ["S", "4e", 0.3772, 0.5673, 0.5937]], "relaxed_in": "r²SCAN+rVV10", "starting_structure": "a calculated one from the Open Quantum Materials Database"}, "ground_state": {"method": "r²SCAN+rVV10", "program": "our DFT code", "energy_above_hull_meV_per_atom": 21, "magnetic_order": "none"}, "notes_on_the_results": {"notes": ["Charges from +1 to −1 were calculated, in a supercell of 128 atoms whose images lie 12.1 Å apart. There, at one mean-value k-point, away from Γ, VASP relaxed ten defect structures with PBEsol, and then, with r²SCAN+rVV10, the best at each charge that the defect held. A relaxation stops, often at its first step in the second functional, once it is predicted to gain under 4 meV more in the first or 8 meV in the second, and that gain is counted. One that runs out of steps may have up to 50 meV left. The size correction (after Kumagai and Oba) uses a static permittivity of 6.5 to 13.2 by axis. Of three sites it is on the one that is lowest at a charge of −1, by 0.13 and 0.71 eV in PBEsol. Its other charges were started only there, and on another site its levels may differ. Of the six sites that S has, only three were calculated.", "As the Fermi level rises through the gap, the defect's charge goes from +1 to 0, then −1. (0/−1) lies 0.94 eV above the valence-band top and 0.18 eV below the conduction-band bottom.", "At a charge of −1, it has 1 S at 2.06 Å and 2 Nb at 2.49 Å, where S had 1 S at 2.01 Å and 2 Nb at 2.50 Å. At a charge of 0, with one unpaired electron and 75% of the atoms' spin on two Nb, it has 1 S at 2.07 Å and 2 Nb at 2.50 Å, where S had 1 S at 2.01 Å and 2 Nb at 2.50 Å. At a charge of +1, it has 1 S at 2.07 Å and 2 Nb at 2.52 Å, where S had 1 S at 2.01 Å and 2 Nb at 2.50 Å.", "Where a closed shell's last filled and first empty orbitals lay close in energy and were at least partly localised, our DFT code relaxed it in r²SCAN+rVV10 both without spin and as a triplet. For the charge of −1, where they lay 0.25 eV apart, the triplet puts an electron into the conduction band, and so isn't counted as a state of the defect; its total energy is 0.16 eV higher than the closed shell's. Our DFT code then ran DD-RSH-CAM on both spins, each held at its own structure in r²SCAN+rVV10. In DD-RSH-CAM the triplet at −1 puts a carrier into a band. At the closed shell's structure instead, the triplet puts a carrier into a band. No state with opposed spins and no net moment was sought.", "With two or more holes, this defect may have a lower structure than the search found, since the atoms around it can then bond or move in more ways than were tried. So the values that this is likeliest to change aren't given, and the others are for the structures that were found.", "The remaining notes are on the crystal's structure and ground state.", "The crystal lies 21 meV per atom above another structure of this formula, one from the Materials Project in space group P2_1/m.", "In r²SCAN+rVV10, a gap as narrow as this crystal's is often half the real one, or less."]}, "run_times": {"this_property": ["Our DFT code, r²SCAN DFPT permittivity and Born charges with their ground state (32 atoms, 60 k-points, further k-points of its own for the field's response): 4.2 min on 16 vCPUs (AMD EPYC).", "Our DFT code, RPA@r²SCAN dielectric matrix at one q-point with its ground state (32 atoms, 2 k-points, 2,565 empty bands, 100 eV screening cutoff): 7.3 min on 16 vCPUs (Intel Xeon).", "Our DFT code, DD-RSH-CAM single point (32 atoms, 24 k-points): 5.7 min on 32 vCPUs (Intel Xeon).", "Our DFT code, DD-RSH-CAM's screened stand-in single point with band energies (32 atoms, 24 k-points, bands at 2 k-points): 5.8 min on 32 vCPUs (Intel Xeon).", "Our DFT code, r²SCAN single point (32 atoms, 16 k-points): 17 s on 4 vCPUs (AMD EPYC).", "Our DFT code, r²SCAN single point (32 atoms, 60 k-points): 17 s on 16 vCPUs (AMD EPYC).", "Our DFT code, r²SCAN single point with band energies, 3 runs (32 atoms, 40 k-points): from 16 s (bands at 9 k-points) to 35 s (bands at 97 k-points) on 16 vCPUs (AMD EPYC), summing to 74 s.", "Our DFT code, HSE06 single point with band energies (32 atoms, 24 k-points, bands at 2 k-points): 5.5 min on 32 vCPUs (AMD EPYC).", "Our DFT code, r²SCAN single point with band energies (32 atoms, 36 k-points, bands at 4 k-points): 10 s on 16 vCPUs (AMD EPYC).", "Our DFT code, r²SCAN DFPT Γ-point phonons, permittivity and Born charges with their ground state (32 atoms, 60 k-points, further k-points of its own for the field's response): 9.7 min on 16 vCPUs (AMD EPYC).", "pydefect, finite-size charge corrections, 15 runs: 2 to 5 s each on 4 vCPUs, summing to 50 s.", "Our DFT code, r²SCAN+rVV10 relaxation of a supercell's atoms, to compare its spins, 2 runs (128 atoms, 1 k-point): 2.7 min (3 steps) and 5.0 min (spin-polarised, 4 steps) on 4 vCPUs (Intel Xeon).", "Our DFT code, DD-RSH-CAM single point of a supercell, to compare its spins, 3 runs (128 atoms, 1 k-point): from 5.8 min to 1.7 h (spin-polarised) on 4 vCPUs (Intel Xeon), summing to 2.3 h.", "Its runs, timed or not, include those on the perfect crystal, and the semilocal search for the defect's structures."]}}